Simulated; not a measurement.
{"material": "amorphous TiO₂", "defect": "Cr in place of Ti", "method": "These results are calculated by density functional theory, in the hybrid HSE06 unless a key names another functional. The film is modelled by 6 periodic cells, with no surface, which were chosen from 8 for a low energy and a wide gap. First the learned potential PET-MAD-S 1.6 quenched them from the melt at about 50 K/ps, with springs to keep hot anions from pairing. r²SCAN then aged each by keeping whichever of over 100 local disturbances lowered it, and r²SCAN+rVV10 relaxed it to zero stress. Plain r²SCAN then relaxed its atoms once more. Each site is a random Ti atom of a cell. The film only relaxes about the defect, and isn't melted or annealed with it, so an impurity that was there during growth may be bonded otherwise. Our plane-wave PAW DFT code relaxed each charge at fixed volume and spin, first in r²SCAN (500 eV) from distorted starts and from the neighbouring charges' structures, and then in HSE06 (450 eV) from the best of those, and at some sites also from the bond that two holes make in the cell with nothing added, at Γ. Spin–orbit coupling and zero-point motion are left out. Charged cells have Kumagai and Oba's correction, and vertical levels that of Gake et al., both in our own code, with the film's dielectric constants from perturbation theory in r²SCAN, at Γ in one to three of its cells. A carrier that is trapped away from the defect gets a point charge of its own, even in a neutral cell. Where such a neutral has one pair and no spin, the defect's point charge is shifted by the dipole of the ions' moves. With a distant carrier the correction is rough, and can be off by more than the error stated below.", "known_error": "In our tests, mostly on vacancies, H and main-group guests in oxides and nitrides, a site's thermodynamic level in HSE06 moved by 0.05 eV in VASP at the same structures (root mean square), by 0.2 in a cell four times as large, and by 0.2 with 60% more starts, which moved a mean of six sites by 0.1. Most hardly moved, and a few by 1 eV or more. Those starts moved HSE06's vertical levels by 0.4 eV, and formation energies in both HSE06 and r²SCAN by 0.2, apart from two sites in Si₃N₄. Where we compared them, HSE06's gaps of such cells lay from about 1.5 eV under measured ones (SiO₂ and AlN) to about 1 over (Nb₂O₅), so whether a level near an edge is in a real film's gap isn't settled.", "check_against_measurements": "In HSE06, eleven vertical levels in amorphous oxides were 0.9 eV from measured absorption, photoemission and detrapping energies (root mean square), which misses our bar of 0.6, though an absorption also has the attraction that these leave out. The error in a change was 1.2 eV, against 2.1 for predicting none. HSE06's thermodynamic levels in two silicate glasses failed against redox potentials in melts: under 80% of pairs were in order, and changes were worse than predicting none. A melt compensates each charge and these cells don't, and the errors follow the defect's charge, by about 1 eV for each unit.", "definitions": "A level is the Fermi level at which two relaxed charges are equal in energy, whatever barrier lies between them. A vertical level keeps the atoms of its first charge, and has no attraction between electron and hole. Each method's edges are its own highest filled and lowest empty levels of the same cell with nothing added. They can be tail states, and they and the film's own traps can lie on the miscoordinated atoms that a fast quench leaves. U is the level at which a charge gains an electron less that at which it loses one. It is given only at sites where every carrier is on or beside the defect, and the spin on the Cr changes in both steps with no bond between anions made or broken, so its mean needn't be the difference of the mean levels. A carrier counts as spread if under about half of it lies in a sphere of 15 atoms' volume. So small a cell can't hold a shallow, hydrogen-like state. A state with no unpaired electron is spin-restricted. Some vertical levels' final states were also tried with two unpaired electrons, of parallel or opposed spins, and the lowest that is on or beside the defect counts. Each method has its own state of each charge, which is the lowest that it found before any correction, except that one with a spread carrier has to be 0.7 eV lower to count, and one with a carrier trapped elsewhere 0.5 eV. Charges that weren't tried can be lower, as the film itself can trap further carriers. A bond is any contact within 0.45 Å of the covalent radii's sum that no third atom bridges at over 80°. But two cations, or two anions, that have two N or O neighbours in common count as bonded only if they share a filled orbital near the gap. Formation energies have the Fermi level at the method's own valence edge, and exchange atoms with bcc Cr and ω-Ti. They leave out what the glass itself gained, where undoing the defect shows a gain. If the Cr held all the change, its formal valence would be the charge plus 4.", "charges_tried": ["+2", "+1", "0", "−1", "−2"], "sites": 6, "levels": [{"charges": "+2/+1", "above_valence_edge_in_hse06_ev": null, "below_conduction_edge_in_hse06_ev": null, "above_valence_edge_by_site_in_hse06_ev": [1.43, null, 1.35, 1.24, 1.98, 1.34], "above_valence_edge_where_all_carriers_are_on_or_beside_the_defect_in_hse06_ev": null, "above_valence_edge_in_r2scan_ev": null, "notes_on_hse06": ["At 1 of the 6 sites there is no value, as at charge +1 two holes may do better in the bond that they make in the cell with nothing added, which the search didn't settle.", "At 1 of the 6 sites a carrier lies mainly on the film's atoms beyond the defect's first neighbours at charge +2, in a trap that the film has anyway or that the defect made."]}, {"charges": "+1/0", "above_valence_edge_in_hse06_ev": null, "below_conduction_edge_in_hse06_ev": null, "above_valence_edge_by_site_in_hse06_ev": [1.71, null, 1.73, 1.78, 1.36, 1.77], "above_valence_edge_in_r2scan_ev": null, "notes_on_hse06": ["At 1 of the 6 sites there is no value, as at charge +1 two holes may do better in the bond that they make in the cell with nothing added, which the search didn't settle."]}, {"charges": "0/−1", "above_valence_edge_in_hse06_ev": {"mean": 2.0, "standard_deviation": 0.25, "sites": 6}, "below_conduction_edge_in_hse06_ev": {"mean": 2.24, "standard_deviation": 0.26, "sites": 6}, "above_valence_edge_by_site_in_hse06_ev": [1.84, 1.64, 2.07, 2.3, 2.23, 1.94], "above_valence_edge_in_r2scan_ev": {"mean": 1.64, "standard_deviation": 0.24, "sites": 6}}, {"charges": "−1/−2", "above_valence_edge_in_hse06_ev": {"mean": 3.69, "standard_deviation": 0.27, "sites": 6}, "below_conduction_edge_in_hse06_ev": {"mean": 0.55, "standard_deviation": 0.29, "sites": 6}, "above_valence_edge_by_site_in_hse06_ev": [3.31, 3.67, 3.79, 3.45, 4.01, 3.89], "above_valence_edge_where_all_carriers_are_on_or_beside_the_defect_in_hse06_ev": {"mean": 3.74, "standard_deviation": 0.38, "sites": 3}, "above_valence_edge_in_r2scan_ev": {"mean": 2.91, "standard_deviation": 0.05, "sites": 6}, "notes_on_hse06": ["At 3 of the 6 sites a carrier lies mainly on the film's atoms beyond the defect's first neighbours at charge −2, in a trap that the film has anyway or that the defect made.", "At 1 of the 6 sites the spin changes on the atoms beside the Cr, and hardly on the Cr itself."]}, {"charges": "+2/0", "above_valence_edge_in_hse06_ev": {"mean": 1.62, "standard_deviation": 0.14, "sites": 6}, "below_conduction_edge_in_hse06_ev": {"mean": 2.62, "standard_deviation": 0.14, "sites": 6}, "above_valence_edge_by_site_in_hse06_ev": [1.57, 1.9, 1.54, 1.51, 1.67, 1.55], "above_valence_edge_where_all_carriers_are_on_or_beside_the_defect_in_hse06_ev": {"mean": 1.61, "standard_deviation": 0.16, "sites": 5}, "above_valence_edge_in_r2scan_ev": {"mean": 1.13, "standard_deviation": 0.17, "sites": 6}, "notes_on_hse06": ["At 1 of the 6 sites a carrier lies mainly on the film's atoms beyond the defect's first neighbours at charge +2, in a trap that the film has anyway or that the defect made."]}, {"charges": "+1/−1", "above_valence_edge_in_hse06_ev": null, "below_conduction_edge_in_hse06_ev": null, "above_valence_edge_by_site_in_hse06_ev": [1.78, null, 1.9, 2.04, 1.8, 1.86], "above_valence_edge_in_r2scan_ev": null, "notes_on_hse06": ["At 1 of the 6 sites there is no value, as at charge +1 two holes may do better in the bond that they make in the cell with nothing added, which the search didn't settle."]}, {"charges": "+2/−1", "above_valence_edge_in_hse06_ev": {"mean": 1.75, "standard_deviation": 0.08, "sites": 6}, "below_conduction_edge_in_hse06_ev": {"mean": 2.49, "standard_deviation": 0.09, "sites": 6}, "above_valence_edge_by_site_in_hse06_ev": [1.66, 1.81, 1.72, 1.77, 1.86, 1.68], "above_valence_edge_where_all_carriers_are_on_or_beside_the_defect_in_hse06_ev": {"mean": 1.73, "standard_deviation": 0.06, "sites": 5}, "above_valence_edge_in_r2scan_ev": {"mean": 1.3, "standard_deviation": 0.13, "sites": 6}, "notes_on_hse06": ["At 1 of the 6 sites a carrier lies mainly on the film's atoms beyond the defect's first neighbours at charge +2, in a trap that the film has anyway or that the defect made."]}], "vertical_levels": [{"from_charge": "+2", "to_charge": "+1", "above_valence_edge_in_hse06_ev": {"mean": 2.5, "standard_deviation": 0.17, "sites": 4}, "below_conduction_edge_in_hse06_ev": {"mean": 1.74, "standard_deviation": 0.17, "sites": 4}, "above_valence_edge_by_site_in_hse06_ev": [2.7, null, 2.46, 2.29, null, 2.55], "notes_on_hse06": ["At 2 of the 6 sites there is no value, as a carrier lay away from the defect, the orbital nearest the gap wasn't the defect's, the changed state wasn't found on it, a calculation failed, or a relaxed state is in doubt. Any mean leaves such sites out."]}, {"from_charge": "+1", "to_charge": "+2", "above_valence_edge_in_hse06_ev": {"mean": 0.06, "standard_deviation": 0.15, "sites": 5}, "below_conduction_edge_in_hse06_ev": {"mean": 4.18, "standard_deviation": 0.14, "sites": 5}, "above_valence_edge_by_site_in_hse06_ev": [0.1, null, 0.21, 0.04, -0.19, 0.13], "notes_on_hse06": ["At 1 of the 6 sites there is no value, as a carrier lay away from the defect, the orbital nearest the gap wasn't the defect's, the changed state wasn't found on it, a calculation failed, or a relaxed state is in doubt. Any mean leaves such sites out.", "At 1 of the 6 sites it lies within the valence band."]}, {"from_charge": "+1", "to_charge": "0", "above_valence_edge_in_hse06_ev": null, "below_conduction_edge_in_hse06_ev": null, "above_valence_edge_by_site_in_hse06_ev": [2.94, null, 3.12, 2.91, 2.57, 3.07], "notes_on_hse06": ["At 1 of the 6 sites there is no value, as a carrier lay away from the defect, the orbital nearest the gap wasn't the defect's, the changed state wasn't found on it, a calculation failed, or a relaxed state is in doubt. Any mean leaves such sites out."]}, {"from_charge": "0", "to_charge": "+1", "above_valence_edge_in_hse06_ev": {"mean": 0.41, "standard_deviation": 0.17, "sites": 6}, "below_conduction_edge_in_hse06_ev": {"mean": 3.83, "standard_deviation": 0.18, "sites": 6}, "above_valence_edge_by_site_in_hse06_ev": [0.46, 0.16, 0.44, 0.66, 0.28, 0.45]}, {"from_charge": "0", "to_charge": "−1", "above_valence_edge_in_hse06_ev": {"mean": 3.38, "standard_deviation": 0.43, "sites": 6}, "below_conduction_edge_in_hse06_ev": {"mean": 0.86, "standard_deviation": 0.44, "sites": 6}, "above_valence_edge_by_site_in_hse06_ev": [3.8, 2.69, 3.29, 3.74, 3.67, 3.13]}, {"from_charge": "−1", "to_charge": "0", "above_valence_edge_in_hse06_ev": {"mean": 0.84, "standard_deviation": 0.21, "sites": 6}, "below_conduction_edge_in_hse06_ev": {"mean": 3.4, "standard_deviation": 0.23, "sites": 6}, "above_valence_edge_by_site_in_hse06_ev": [0.5, 0.73, 0.96, 1.11, 0.79, 0.95]}, {"from_charge": "−2", "to_charge": "−1", "above_valence_edge_in_hse06_ev": {"mean": 2.5, "standard_deviation": 0.63, "sites": 3}, "below_conduction_edge_in_hse06_ev": {"mean": 1.72, "standard_deviation": 0.67, "sites": 3}, "above_valence_edge_by_site_in_hse06_ev": [1.8, null, null, null, 2.67, 3.03], "notes_on_hse06": ["At 3 of the 6 sites there is no value, as a carrier lay away from the defect, the orbital nearest the gap wasn't the defect's, the changed state wasn't found on it, or a calculation failed. Any mean leaves such sites out."]}], "u_by_charge_in_hse06_ev": {"+1": {"mean": 0.41, "standard_deviation": 0.11, "sites": 4}, "0": null, "−1": {"mean": 1.62, "standard_deviation": 0.22, "sites": 2}}, "states_in_hse06": [{"charge": "+2", "sites_by_where_its_carriers_lie": {"on or beside the defect": 5, "some trapped elsewhere in the film": 1}, "sites_where_it_is_the_lowest_of_the_charges_tried_somewhere_in_the_gap": 5, "sites_where_the_lowest_charge_is_unknown_as_one_has_no_energy": 1, "sites_by_unpaired_electrons": {"0": 4, "2": 2}, "sites_by_element_with_most_spin": {"Cr": 2}, "sites_with_a_new_bond_between_anions": {"O–O": 2}, "the_guests_spin_and_bonds_are_of": "the 5 of these sites with no carrier elsewhere", "spin_on_the_added_Cr_where_the_state_has_unpaired_electrons": {"mean": 2.16, "sites": 1}, "bonds_of_the_added_Cr": {"O": {"mean_number": 5.4, "mean_length_angstrom": 1.82}}, "formation_energy_in_r2scan_ev": {"mean": 1.59, "standard_deviation": 0.3, "sites": 6}}, {"charge": "+1", "sites_by_where_its_carriers_lie": null, "sites_where_it_is_the_lowest_of_the_charges_tried_somewhere_in_the_gap": 4, "sites_where_the_lowest_charge_is_unknown_as_one_has_no_energy": 1, "sites_by_unpaired_electrons": null, "sites_by_element_with_most_spin": null, "spin_on_the_added_Cr_where_the_state_has_unpaired_electrons": null, "bonds_of_the_added_Cr": null, "formation_energy_in_r2scan_ev": null}, {"charge": "0", "sites_by_where_its_carriers_lie": {"on or beside the defect": 6}, "sites_where_it_is_the_lowest_of_the_charges_tried_somewhere_in_the_gap": 5, "sites_where_the_lowest_charge_is_unknown_as_one_has_no_energy": 1, "sites_by_unpaired_electrons": {"2": 6}, "sites_by_element_with_most_spin": {"Cr": 6}, "spin_on_the_added_Cr_where_the_state_has_unpaired_electrons": {"mean": 1.92, "standard_deviation": 0.02, "sites": 6}, "bonds_of_the_added_Cr": {"O": {"mean_number": 5.7, "mean_length_angstrom": 1.91}}, "formation_energy_in_r2scan_ev": {"mean": 3.85, "standard_deviation": 0.18, "sites": 6}}, {"charge": "−1", "sites_by_where_its_carriers_lie": {"on or beside the defect": 6}, "sites_where_it_is_the_lowest_of_the_charges_tried_somewhere_in_the_gap": 5, "sites_where_the_lowest_charge_is_unknown_as_one_has_no_energy": 1, "sites_by_unpaired_electrons": {"3": 6}, "sites_by_element_with_most_spin": {"Cr": 6}, "spin_on_the_added_Cr_where_the_state_has_unpaired_electrons": {"mean": 2.77, "standard_deviation": 0.03, "sites": 6}, "bonds_of_the_added_Cr": {"O": {"mean_number": 5.8, "mean_length_angstrom": 1.98}}, "formation_energy_in_r2scan_ev": {"mean": 5.5, "standard_deviation": 0.14, "sites": 6}}, {"charge": "−2", "sites_by_where_its_carriers_lie": {"on or beside the defect": 3, "some trapped elsewhere in the film": 3}, "sites_where_it_is_the_lowest_of_the_charges_tried_somewhere_in_the_gap": 5, "sites_where_the_lowest_charge_is_unknown_as_one_has_no_energy": 1, "sites_by_unpaired_electrons": {"4": 4, "2": 2}, "sites_by_element_with_most_spin": {"Cr": 6}, "the_guests_spin_and_bonds_are_of": "the 3 of these sites with no carrier elsewhere", "spin_on_the_added_Cr_where_the_state_has_unpaired_electrons": {"mean": 3.31, "standard_deviation": 0.51, "sites": 3}, "bonds_of_the_added_Cr": {"O": {"mean_number": 5.3, "mean_length_angstrom": 2.05}}, "formation_energy_in_r2scan_ev": {"mean": 8.4, "standard_deviation": 0.15, "sites": 6}}], "film": {"cells": 6, "atoms_in_a_cell": {"O": 72, "Ti": 36}, "atoms_of_all_its_cells_by_number_of_bonds_in_r2scan": {"O": {"2": 92, "3": 292, "4": 48}, "Ti": {"4": 3, "5": 57, "6": 137, "7": 19}}, "density_in_r2scan_rvv10_g_per_cm3": 3.85, "static_dielectric_constant_in_r2scan": 33.0, "electronic_dielectric_constant_in_r2scan": 5.6, "gap_in_hse06_ev": 4.24, "gap_in_r2scan_ev": 2.98, "cells_found_to_trap_one_hole_stably_with_nothing_added_in_hse06": "6 of 6", "level_of_that_hole_above_valence_edge_in_hse06_ev": {"mean": 1.12, "standard_deviation": 0.08, "sites": 6}, "cells_found_to_trap_one_electron_stably_with_nothing_added_in_hse06": "6 of 6", "level_of_that_electron_above_valence_edge_in_hse06_ev": {"mean": 3.54, "standard_deviation": 0.08, "sites": 6}}, "run_times": ["a batch of r²SCAN relaxations in our DFT code, 117 runs (108 atoms): 12 to 673 s each on 16 vCPUs (AMD EPYC, Intel Xeon).", "a batch of HSE06 relaxations in our DFT code, 52 runs (108 atoms): 32 to 1,427 s each on 16 vCPUs (AMD EPYC).", "a batch of HSE06 single points in our DFT code, 6 runs (108 atoms): 453 to 827 s each on 16 vCPUs (AMD EPYC).", "a further HSE06 single point in our DFT code, 9 runs (108 atoms): 160 to 517 s each on 8 vCPUs (Intel Xeon).", "a further HSE06 relaxation in our DFT code, 2 runs (108 atoms): 174 to 246 s each on 16 vCPUs (Intel Xeon).", "a further r²SCAN relaxation in our DFT code (108 atoms): 99 s on 16 vCPUs (Intel Xeon).", "a further HSE06 single point in our DFT code, with no result (108 atoms): 4 s on 8 vCPUs (Intel Xeon)."]}